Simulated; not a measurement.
{"formula": "MgTi2O4", "space_group": "I4_1/a", "property": "a calculation that gave no result", "of": {"calculation": "a core-hole calculation", "settings": {"element": "O", "functional": "hse06"}}, "method": {"name": "a core-hole calculation in HSE06, for the crystal as relaxed in r²SCAN+U (U = 1.4 eV on Ti)", "program": "dft"}, "notes": ["The remaining notes are on the crystal's structure and ground state.", "r²SCAN+U can choose the wrong magnetic order, or give one to a crystal that really has none.", "A U can give moments to a compound with one d electron that really has none, as it does the metal SrVO₃, and VO₂, whose ions really pair.", "With a U, an order of the d orbitals can distort a crystal far more than it really does."], "structure": {"origin_choice": 2, "cell": {"a": 6.038, "c": 8.625}, "sites": [["Mg", "4a", 0, 0.25, 0.125], ["Ti", "8d", 0, 0, 0.5], ["O", "16f", 0.0116, 0.0211, 0.7442]], "relaxed_in": "r²SCAN+U (U = 1.4 eV on Ti)", "starting_structure": "a calculated one from the Materials Project"}, "ground_state": {"method": "r²SCAN+U", "program": "dft", "energy_above_hull_meV_per_atom": 0, "magnetic_order": "antiferromagnetic"}, "notes_on_the_results": {"notes": ["The electrons did not reach self-consistency.", "The remaining notes are on the crystal's structure and ground state.", "The crystal's relaxation began in space group Fd-3m with 14 atoms in the primitive cell, and didn't keep that symmetry."]}, "run_times": {"this_calculation": ["HSE06 single point (28 atoms, 54 k-points, spin-polarised): 9.4 min on 16 vCPUs (AMD EPYC).", "PBEsol+U DFPT permittivity and Born charges with their ground state (28 atoms, 96 k-points, 384-point k-mesh for the field's response in a reduced basis, spin-polarised): 5.4 min on 16 vCPUs (AMD EPYC).", "pydefect, image-charge correction: 2 s on 4 vCPUs (Intel Xeon).", "HSE06 ΔSCF core-level binding energy from a ground state and a core-hole run, with its SCF unconverged (56 atoms, 3×3×3 k-mesh, spin-polarised): 51 min on 32 vCPUs (Intel Xeon).", "Together these used 31 vCPU-hours."]}}